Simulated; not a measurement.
{"formula": "Sr4N2Se", "space_group": "Cmcm", "property": "phonon spectrum", "method": {"name": "harmonic phonons by finite displacements in r²SCAN", "program": "The DFT code for the forces and phonopy 4.13 for the interpolation, with our own scripts for the force constants and sums", "known_error": "In our tests of r²SCAN on insulators without moments, the highest optical frequency at Γ, without any longitudinal shift, was typically 1.3% from the measured one (91 crystals) and the entropy at 298 K 1.2% (62), with nine in ten within about 6 and 4%, but one soft polar mode was 30% too low."}, "notes": ["The force constants are from frozen waves at 6 distinct wavevectors, on a superlattice that is at least 7 Å across.", "The LO–TO splitting is from Born charges and ε∞ found by perturbation theory with r²SCAN.", "The optical frequencies at Γ are without the shift of the longitudinal modes.", "On a superlattice under 10 Å across the displacements may be off by 5% or more, since it has few of the long waves on which they rest.", "The sums over the modes are given whether or not the crystal survives to each temperature, and leave out anharmonicity and thermal expansion.", "An instability between the calculated wavevectors could be missed, as could a weak one to a uniform strain.", "The Debye temperature is that of a Debye spectrum with the same mean frequency, and can lie far from the usual one, which rests on the sound waves.", "The dispersion's lines are in the reciprocal axes of the conventional cell, and run from Γ up to the wave that doubles the primitive cell. A point with * is interpolated, which is least sure for the lowest branches, and can make a real mode imaginary. At ζ = 0 the longitudinal modes have their shift for that direction. On a superlattice under 10 Å across, a low mode with * can be off by half or more, as one was in our test of HfVGe.", "Wavevectors q are in the reciprocal axes of the conventional cell. After ≡ comes the shortest equivalent one."], "structure": {"cell": {"a": 3.987, "b": 13.074, "c": 12.946}, "sites": [["Sr", "4a", 0, 0, 0], ["Sr", "4c", 0, 0.4362, 0.25], ["Sr", "8f", 0, 0.2652, 0.6028], ["N", "8f", 0, 0.3616, 0.0676], ["Se", "4c", 0, 0.1082, 0.25]], "relaxed_in": "r²SCAN", "starting_structure": "a calculated one from the Alexandria database"}, "values": {"has_imaginary_modes": false, "highest_frequency_cm-1": 452, "optical_frequencies_at_gamma_cm-1": [39, 40, 49, 51, 63, 74, 88, 90, 92, 94, 101, 118, 119, 119, 119, 123, 133, 137, 142, 152, 153, 157, 165, 173, 181, 183, 184, 189, 190, 194, 200, 247, 262, 317, 318, 339, 377, 405, 445], "highest_longitudinal_frequency_at_gamma_cm-1": 452, "frequencies_at_zone_boundary_cm-1": {"q = (1, 0, 0) ≡ (0, 1, 0)": [18, 39, 47, 53, 58, 60, 62, 69, 78, 80, 82, 85, 86, 108, 113, 116, 117, 117, 118, 126, 140, 142, 153, 154, 158, 165, 174, 177, 181, 184, 191, 198, 202, 205, 228, 266, 318, 359, 380, 389, 398, 442], "q = (1, 0, 1/2) ≡ (0, 1, 1/2)": [29, 29, 44, 44, 58, 58, 75, 75, 79, 79, 79, 79, 104, 104, 115, 115, 115, 115, 125, 125, 129, 129, 154, 154, 165, 165, 178, 178, 179, 179, 197, 197, 204, 204, 240, 240, 347, 347, 376, 376, 428, 428], "q = (0, 0, 1/2)": [30, 30, 32, 32, 40, 40, 55, 55, 79, 79, 84, 84, 107, 107, 118, 118, 121, 121, 126, 126, 147, 147, 152, 152, 161, 161, 173, 173, 186, 186, 188, 188, 198, 198, 253, 253, 318, 318, 390, 390, 440, 440], "q = (1/2, 1/2, 0)": [70, 71, 74, 85, 85, 89, 90, 92, 97, 98, 101, 103, 104, 114, 120, 123, 123, 125, 132, 133, 136, 139, 165, 168, 172, 174, 175, 177, 183, 195, 219, 227, 268, 271, 273, 292, 300, 334, 352, 373, 384, 396], "q = (1/2, 1/2, 1/2)": [71, 71, 79, 79, 87, 87, 92, 92, 96, 96, 103, 103, 111, 111, 117, 117, 126, 126, 128, 128, 138, 138, 167, 167, 172, 172, 177, 177, 189, 189, 223, 223, 271, 271, 278, 278, 319, 319, 366, 366, 390, 390]}, "dispersion_cm-1": {"(ζ, 0, 0)": {"ζ = 0": [0, 0, 0, 40, 49, 51, 63, 73, 74, 89, 90, 92, 94, 101, 118, 119, 119, 119, 123, 133, 137, 142, 153, 155, 157, 165, 173, 181, 183, 189, 190, 194, 200, 247, 262, 317, 318, 339, 354, 377, 405, 445], "ζ = 1/2*": [73, 75, 79, 85, 85, 86, 90, 91, 92, 96, 100, 103, 105, 108, 118, 123, 129, 131, 134, 134, 134, 135, 161, 170, 173, 173, 173, 178, 186, 191, 219, 228, 271, 273, 276, 282, 301, 330, 355, 372, 390, 392], "ζ = 1": [18, 39, 47, 53, 58, 60, 62, 69, 78, 80, 82, 85, 86, 108, 113, 116, 117, 117, 118, 126, 140, 142, 153, 154, 158, 165, 174, 177, 181, 184, 191, 198, 202, 205, 228, 266, 318, 359, 380, 389, 398, 442]}, "(0, ζ, 0)": {"ζ = 0": [0, 0, 0, 39, 40, 49, 51, 63, 74, 88, 90, 94, 98, 102, 118, 119, 119, 123, 133, 134, 137, 142, 152, 153, 158, 165, 173, 181, 185, 189, 190, 192, 194, 200, 247, 317, 318, 339, 370, 377, 405, 452], "ζ = 1/2*": [22, 32, 40, 41, 53, 54, 56, 62, 70, 82, 86, 91, 92, 111, 112, 116, 118, 118, 122, 134, 144, 145, 150, 152, 154, 168, 179, 180, 181, 184, 188, 196, 199, 203, 239, 289, 318, 347, 379, 382, 402, 446], "ζ = 1": [18, 39, 47, 53, 58, 60, 62, 69, 78, 80, 82, 85, 86, 108, 113, 116, 117, 117, 118, 126, 140, 142, 153, 154, 158, 165, 174, 177, 181, 184, 191, 198, 202, 205, 228, 266, 318, 359, 380, 389, 398, 442]}, "(0, 0, ζ)": {"ζ = 0": [0, 0, 0, 39, 40, 51, 51, 63, 74, 88, 92, 94, 100, 101, 118, 119, 119, 123, 125, 133, 137, 142, 152, 153, 157, 165, 174, 181, 183, 185, 189, 190, 194, 200, 247, 262, 317, 318, 377, 405, 432, 445], "ζ = 1/4*": [15, 16, 28, 39, 40, 43, 45, 70, 77, 79, 86, 90, 102, 109, 115, 120, 121, 122, 123, 132, 140, 145, 152, 153, 158, 165, 172, 178, 185, 186, 188, 190, 196, 199, 249, 259, 318, 319, 380, 400, 435, 444], "ζ = 1/2": [30, 30, 32, 32, 40, 40, 55, 55, 79, 79, 84, 84, 107, 107, 118, 118, 121, 121, 126, 126, 147, 147, 152, 152, 161, 161, 173, 173, 186, 186, 188, 188, 198, 198, 253, 253, 318, 318, 390, 390, 440, 440]}}, "density_of_states": {"bin_width_cm-1": 25, "percent_of_modes": [0, 3, 9, 15, 14, 10, 12, 8, 3, 5, 4, 2, 3, 2, 3, 4, 1, 1]}, "mean_frequency_cm-1": 171, "mean_frequency_by_element_cm-1": {"Sr": 123, "N": 292, "Se": 119}, "debye_temperature_of_the_mean_frequency_K": 328, "widest_gap_cm-1": 0, "zero_point_energy_meV_per_atom": 31.8, "vibrational_free_energy_meV_per_atom": {"50 K": 31, "100 K": 27, "200 K": 6, "298 K": -25, "600 K": -163, "1000 K": -405}, "vibrational_entropy_J_per_K_mol_atoms": {"50 K": 4.3, "100 K": 12.7, "200 K": 25.8, "298 K": 34.8, "600 K": 51.6, "1000 K": 64.2}, "isochoric_heat_capacity_J_per_K_mol_atoms": {"50 K": 8.2, "100 K": 15.9, "200 K": 21.5, "298 K": 23.2, "600 K": 24.5, "1000 K": 24.8}, "isochoric_specific_heat_at_298_K_J_per_g_K": 0.356, "mean_on_site_force_constant_N_per_m": {"Sr": 93, "N": 76, "Se": 76}, "rms_displacement_along_one_axis_at_298_K_Å": {"Sr": 0.104, "N": 0.115, "Se": 0.107}, "rms_displacement_along_one_axis_at_0_K_Å": {"Sr": 0.044, "N": 0.07, "Se": 0.046}, "rms_displacement_by_axis_at_298_K_Å": {"Sr": {"a": 0.112, "b": 0.101, "c": 0.097}, "N": {"a": 0.126, "b": 0.11, "c": 0.108}, "Se": {"a": 0.093, "b": 0.11, "c": 0.116}}}, "ground_state": {"method": "r²SCAN", "program": "dft", "energy_above_hull_meV_per_atom": 29, "magnetic_order": "none"}, "notes_on_the_results": {"notes": ["The zone's boundary is listed only where a wave doubles the cell. The softest mode there has 89% of its kinetic energy on Sr, and moves the atoms mostly along a. Sr moves furthest.", "The spectrum has no gap wider than 6 cm⁻¹.", "The remaining notes are on the crystal's structure and ground state.", "At its size, the gap in r²SCAN is typically 20 to 40% too narrow, by our tests, and can be under half the real one."]}, "run_times": {"this_property": ["r²SCAN single point (14 atoms, 192 k-points): 34 s on 4 vCPUs (AMD EPYC).", "r²SCAN single point, 62 runs: from 13 s (14 atoms, 192 k-points) to 75 s (28 atoms, 96 k-points) on 16 vCPUs, summing to 46 min.", "r²SCAN DFPT permittivity and Born charges with their ground state (14 atoms, 80 k-points, further k-points of its own for the field's response): 95 s on 16 vCPUs (AMD EPYC).", "phonopy, phonon spectrum and thermal properties from given force constants (14 atoms): 3 s on 4 vCPUs (AMD EPYC).", "phonopy, phonon density of states from given force constants (14 atoms): 2 s on 4 vCPUs (AMD EPYC).", "phonopy, phonon dispersion from given force constants (14 atoms): 1 s on 4 vCPUs (AMD EPYC).", "Together these used 13 vCPU-hours."]}}